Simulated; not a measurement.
{"formula": "La5MgRe3O16", "space_group": "P-1", "property": "surface energy and band edges", "of": {"face": "(1 1 2)", "termination": "2 O, with O at 0.35 Å beneath it as cut"}, "method": {"name": "r²SCAN on a slab", "program": "dft", "known_error": "Magnets with a gap are untested, and on ten faces of other crystals ionisation energies were on average 0.8 eV too low in r²SCAN and 0.4 eV off in HSE06, and up to 1.7 and 1.1 too low."}, "notes": ["The slab was started in the crystal's magnetic order, and no other was tried at the face.", "The moments are sizes, for each element's outermost atoms, however deep those lie. Each is within a sphere whose radius is about 0.4 of its atom's shortest bond, so a change in that bond at the face changes the value by that alone.", "The cut isn't flat, but goes round some atoms.", "The cut breaks 20.4 La–O (2.40 to 3.12 Å), 1.9 Mg–O (2.12 Å) and 1.9 Re–O (2.08 Å) bonds per nm², besides 3.7 La–O (3.22 to 3.24 Å) contacts, for the two new faces together.", "The slab's atoms weren't shaken in DFT, so any distortion that orders the orbitals at the face may have been missed. In our tests with a U on six faces whose ions have a choice of orbitals, shaking lowered two surface energies, by 12 and 23%.", "The slab is bare and stoichiometric. A learned potential (PET-OMat) chose its cut and starting positions, from which r²SCAN relaxed it, with its middle held. A reconstruction may have been missed.", "The values leave out spin–orbit coupling.", "The remaining notes are on the crystal's structure and ground state.", "The magnetic orders were compared without spin–orbit coupling, which is strong on Re, and can change which is lowest.", "r²SCAN can choose the wrong magnetic order, or give one to a crystal that really has none."], "caution": "Some of these results are doubtful; see the notes after them.", "values": {"surface_energy_J_per_m2": 1.02, "ionisation_energy_eV": 4.13, "electron_affinity_eV": 3.63, "gap_at_face_eV": 0.5, "tensile_surface_stress_averaged_over_directions_N_per_m": 0.8, "outer_atoms_move_out_from_slab_middle_A": {"O": {"least": -0.19, "greatest": -0.05}}, "moment_within_spheres_of_topmost_atoms_μB": {"Re": 0.01}, "their_moment_within_spheres_in_the_crystal_μB": {"Re": 0.01}}, "structure": {"cell": {"a": 5.637, "b": 5.638, "c": 10.17, "alpha": 93.47, "beta": 93.28, "gamma": 90.87}, "sites": [["La", "1a", 0, 0, 0], ["La", "2i", 0.0325, 0.5066, 0.7036], ["La", "2i", 0.4857, 0.9738, 0.3036], ["Mg", "1h", 0.5, 0.5, 0.5], ["Re", "1b", 0, 0, 0.5], ["Re", "2i", 0.4447, 0.4439, 0.105], ["O", "2i", 0.0726, 0.0742, 0.6847], ["O", "2i", 0.1917, 0.28, 0.4639], ["O", "2i", 0.2249, 0.2207, 0.1749], ["O", "2i", 0.2289, 0.6956, 0.1341], ["O", "2i", 0.2961, 0.8002, 0.499], ["O", "2i", 0.2975, 0.7647, 0.8655], ["O", "2i", 0.3099, 0.3051, 0.935], ["O", "2i", 0.4581, 0.4577, 0.6987]], "relaxed_in": "r²SCAN", "starting_structure": "a measured one from the Crystallography Open Database", "slab": {"atoms": 300, "thickness_A": 18.0, "surface_cell": {"a": 8.03, "b": 26.8, "gamma": 90.1}}}, "ground_state": {"method": "r²SCAN", "program": "dft", "energy_above_hull_meV_per_atom": 9, "magnetic_order": "antiferromagnetic"}, "notes_on_the_results": {"notes": ["Those differ slightly, which adds to the error of any difference between the runs, and can by itself fail a check.", "HSE06 wasn't run on this slab, and so gives no band edges, but it gives the crystal a gap of 1.52 eV.", "The remaining notes are on the crystal's structure and ground state.", "Without a U, the gap in r²SCAN of a compound with moments on an open d shell can be several times too narrow."]}, "run_times": {"this_property": ["The learned potential PET-OMat, first guess at the structure, which DFT may not use (50 atoms): 9 s on 4 vCPUs (AMD EPYC).", "The learned potential PET-OMat, screening and relaxations of candidate slabs, 6 runs: from 11 s (at most 96 atoms) to 36 min (at most 200 atoms, 13 faces) on 16 vCPUs, summing to 60 min.", "r²SCAN relaxation in a fixed cell, 5 runs (spin-polarised, cell with vacuum): from 7.4 min (100 atoms, 4 k-points, 16 steps) to 19 min (100 atoms, 16 k-points, 6 steps) on 16 vCPUs, summing to 66 min.", "r²SCAN relaxation in a fixed cell, 2 runs (spin-polarised, cell with vacuum): 16 min (300 atoms, 3 k-points, 9 steps) and 68 min (150 atoms, 16 k-points, 19 steps) on 32 vCPUs (Intel Xeon).", "r²SCAN single point, 15 runs (spin-polarised): from 72 s (50 atoms, 54 k-points) to 38 min (150 atoms, 16 k-points, cell with vacuum) on 16 vCPUs, summing to 3.0 h.", "r²SCAN single point, 5 runs (spin-polarised, cell with vacuum): from 19 min (300 atoms, 8 k-points) to 74 min (150 atoms, 49 k-points) on 32 vCPUs (Intel Xeon), summing to 3.3 h.", "r²SCAN single point with band energies, 2 runs (spin-polarised, cell with vacuum): 26 min (300 atoms, 8 k-points, bands at 11 k-points) and 27 min (150 atoms, 25 k-points, bands at 14 k-points) on 32 vCPUs (Intel Xeon).", "r²SCAN single point with band energies, 3 runs (spin-polarised): from 34 s (50 atoms, 12 k-points, bands at 1 k-point) to 15 min (150 atoms, 16 k-points, bands at 20 k-points, cell with vacuum) on 16 vCPUs (Intel Xeon), summing to 18 min.", "r²SCAN single point, with its SCF unconverged (150 atoms, 49 k-points, spin-polarised, cell with vacuum): 6.8 h on 32 vCPUs (Intel Xeon).", "r²SCAN single point, out of memory (150 atoms, 49 k-points, spin-polarised, cell with vacuum): 6 s on 32 vCPUs (Intel Xeon).", "r²SCAN single point (150 atoms, 49 k-points, spin-polarised, cell with vacuum): 5.6 h on 32 vCPUs (Intel Xeon).", "HSE06 single point with band energies (50 atoms, 12 k-points, bands at 1 k-point, spin-polarised): 4.2 min on 32 vCPUs (Intel Xeon).", "HSE06 single point (100 atoms, 4 k-points, spin-polarised, cell with vacuum): 30 min on 16 vCPUs (Intel Xeon).", "HSE06 single point (100 atoms, 6 k-points, spin-polarised, cell with vacuum): 21 min on 32 vCPUs (Intel Xeon).", "Together these used 682 vCPU-hours.", "These runs were for 6 cuts of its faces together."]}}